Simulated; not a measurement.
{"formula": "Tl3MnPu2Se6", "space_group": "C2/m", "property": "plasma frequency and Fermi velocity", "method": {"name": "r²SCAN+rVV10", "program": "The DFT code and BoltzTraP2 26.3.1", "known_error": "In our tests on 28 metals, its plasma frequencies missed the measured ones by 13% in the median and were mostly too high, most of all in the magnets Fe and FeSn, at 1.7 and 2.6 times the measured."}, "notes": ["BoltzTraP2 interpolated the bands from 3693 irreducible k-points. The sums over the Fermi surface are at 300 K, without spin–orbit coupling. The plasma frequency is Drude's, unscreened. All electrons are taken to have one mean free path λ, which isn't calculated. Correlations that make electrons heavier are left out.", "In reality an actinide's 5f bands are much changed by spin–orbit coupling and by correlation, which are left out, so these figures are only a rough guide wherever those bands reach the Fermi level.", "These are the figures of the magnetic order that is given, and can change much with that order.", "The remaining notes are on the crystal's structure and ground state.", "A partly filled 5f shell has several states in r²SCAN, and a calculation can end in one that is up to 0.1 eV per atom above the lowest, with another gap and another ranking of the magnetic orders.", "r²SCAN puts the filled 5f levels of plutonium too high and the empty ones too low, which can close a gap, and then makes its magnetic order unreliable.", "Without a U, r²SCAN+rVV10 can turn an insulating sulfide or selenide with moments into a metal, as r²SCAN did GaV₄S₈ in our tests, though most such metals had no gap in HSE06 either.", "r²SCAN+rVV10 can give a metal moments that are too large, or that the real one lacks, and can choose the wrong order."], "caution": "Some of these results are doubtful; see the notes after them.", "structure": {"cell": {"a": 7.076, "b": 12.367, "c": 8.013, "beta": 107.6}, "sites": [["Tl", "2a", 0, 0, 0], ["Tl", "4g", 0, 0.3293, 0], ["Mn", "2d", 0, 0.5, 0.5], ["Pu", "4h", 0, 0.1657, 0.5], ["Se", "4i", 0.2454, 0, 0.7081], ["Se", "8j", 0.2269, 0.3402, 0.6997]], "relaxed_in": "r²SCAN+rVV10", "starting_structure": "a calculated one from the Alexandria database"}, "values": {"plasma_frequency_eV": 0.48, "rms_fermi_velocity_1e5_m_per_s": 1.06, "resistivity_times_mean_free_path_1e-16_ohm_m2": 245, "lowest_plasma_frequency_eV": 0.32, "highest_plasma_frequency_eV": 0.69, "resistivity_times_mean_free_path_along_best_axis_1e-16_ohm_m2": 128, "resistivity_times_mean_free_path_along_worst_axis_1e-16_ohm_m2": 485, "spin_polarisation_of_current_percent": 100}, "ground_state": {"method": "r²SCAN+rVV10", "program": "dft", "energy_above_hull_meV_per_atom": 19, "magnetic_order": "ferromagnetic", "kind_of_order_is_decided_in_this_method": false}, "notes_on_the_results": {"notes": ["The plasma frequency is 0.69 eV along a, 0.35 along b and 0.32 normal to the ab plane, with a root mean square of 0.48.", "The resistivity times λ is 128 × 10⁻¹⁶ Ω m² along a, 425 along b and 485 normal to the ab plane, with a harmonic mean of 245.", "The mean plasma frequency is 0.48 eV for the majority spin and 0.00 eV for the minority spin, which add in squares. In these sums the two spins have 0.22 and 0.00 states per eV and atom. With one relaxation time, the current's spin polarisation is 100%, in favour of the majority spin.", "In this method it has few carriers, whose number rests on a slight overlap of the bands, so these figures are only rough.", "The remaining notes are on the crystal's structure and ground state.", "The ground state's moments on plutonium are the spins alone, without the orbital moments that spin–orbit coupling brings. The real moments on plutonium, and their order, may be quite different, or they may vanish.", "The magnetic order is undecided, since the lowest states are too close to rank with confidence.", "Spin–orbit coupling takes the ground state's density of states at the Fermi level from 0.27 to 0.42 per eV per atom."]}, "run_times": {"this_property": ["r²SCAN+rVV10 single point with band energies, 17 runs (12 atoms, 294 k-points, spin-polarised): from 87 s (bands at 77 k-points) to 9.1 min (bands at 527 k-points) on 16 vCPUs, summing to 95 min.", "BoltzTraP2, band interpolation and Boltzmann transport, 4 runs (12 atoms, 8 bands): from 2 s (185 irreducible k-points) to 13 s (1,372 irreducible k-points) on 4 vCPUs (AMD EPYC), summing to 22 s.", "BoltzTraP2, band interpolation and Boltzmann transport (12 atoms, 8 bands, 3,693 irreducible k-points): 44 s on 32 vCPUs (AMD EPYC).", "Together these used 26 vCPU-hours."]}}